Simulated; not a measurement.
{"film": "amorphous InGaZnO₄ of low density (5.24 g/cm³)", "defect": "one H in an oxygen vacancy", "method": "Plane-wave PAW DFT in VASP 6.6.1, with the potentials In_d, Ga_d_GW, Zn, O and H, at 450 eV, in a periodic amorphous cell of about 72 metal atoms, made self-consistent at the one k-point (¼, ¼, ¼). Each run begins with a rough one in PBEsol, which in a charged cell gives a BRMIX warning, as it starts from neutral atoms. Every run is a single point at a structure that r²SCAN relaxed in our DFT code, in a cell that a learned potential had quenched. A defect's structure is a minimum from a search about one site. It needn't be the lowest there, nor its charge the stable one. The cell has one defect for about 100 O, and a uniform background cancels any charge. Its O are matched to the perfect film's by the least movement, which also names any vacant site, and a distance from the defect is from the nearest of that site and its H. r²SCAN and LAK are meta-GGAs, and HSE06 is a screened hybrid. A shift is a core electron's binding energy, as XPS sees it, less its element's mean in the perfect cell. An initial-state shift has no hole, and is that of the depth of r²SCAN's 1s level, for the metals too. A shift with the hole comes from the cost in total energy of taking an electron from one atom's O 1s, In 3d, Ga 2p or Zn 2p shell and out of the cell, while the valence electrons relax, without spin, and the atoms and the other core electrons are held. That cost less the 1s level's depth is set against its mean over eight O, or two atoms of that metal, drawn at random from the perfect cell, and the difference is added to the initial-state shift. A defect's cell is aligned with the perfect one on the levels of the half of the atoms that lie furthest from the defect. The atoms described are any hydroxyl's O, the nearest metal to any H on metal and, where electrons are trapped, the nearby metal or pair of metals whose spheres gain most s electrons in r²SCAN. Beside an H, those must also match the metals that hold the electrons in our DFT code. If that leaves no O or no metal, the most changed one is added, which is that within 4 Å whose 1s level the defect moves most, up or down. In, Ga and Zn count as bonded to O within 2.65, 2.35 and 2.5 Å, and to H within 2.45, 2.2 and 2.25, and H to O within 1.3.", "film's_making": "The film is modelled by 8 cubic, periodic and stoichiometric cells of 168 atoms, with no surface and no hydrogen of their own. A learned potential cooled each from a melt, at 10 K/ps from 1,900 to 700 K, in a swollen box that it then released, which left it less dense, with wider voids. r²SCAN relaxed the cells to zero pressure, though a cube keeps a shear stress of about 1 GPa, and aged them: it put a vacancy (neutral, and +2) or a proton at each O, or a hydride beside each metal atom, relaxed, undid that and relaxed again, and kept any form that was over 0.04 eV lower with no O–O or metal–metal bond. A wider search can still find lower ones. A sputtered or ALD film isn't made so, and its structure may differ.", "known_errors": "An initial-state shift can have the wrong sign beside a defect: in our first 450 or so defects, r²SCAN's hole added 0.4 to 1.0 eV at a hydroxyl, and took 0.3 to 1.0 eV from a metal with trapped electrons, 0.2 ± 0.1 from a hydride's metal and 0.1 ± 0.2 from an O beside a vacancy. Beside a charged defect that was alone, with no free carriers, the shifts would be roughly 0.2 eV higher for each positive charge and lower for each negative one, which can be 100% of them, and that isn't added. The few drawn atoms leave the zero of the shifts with a hole unsure by about 0.04 eV, or 8% of a shift of 0.5 eV. In five defects' cells, a cutoff of 600 eV or four k-points moved r²SCAN's shifts by at most 0.01 eV, or 2% of their mean size. Between gases, such shifts were within about 5% of those of PySCF with all electrons, though each metal had only two or three gases. No larger cell was tried, and no second code has repeated a film.", "lab_check": "Against hydroxyls' measured O 1s shifts in eight crystalline hydroxides and oxyhydroxides, r²SCAN's were 14% (0.16 eV) off on average, mostly too small, which passes our bar of 25%. LAK's and HSE06's were 12% off. In amorphous InGaZnO₄, ZnGa₂O₄ and ZnAl₂O₄, seven separations of O 1s from a metal's line, less the same in that metal's own oxide, were 92% (0.23 eV) off in r²SCAN, which misses that bar, though the sources themselves scatter by 0.1 to 0.3 eV. The shifts of metal–metal bonds in GaSe and InSe had the right sign and were 33% too small, but are too few for a test. No shift at a vacancy or a hydride was checked.", "series": "XPS shifts: single H atoms in oxygen vacancies in amorphous InGaZnO₄ of low density (5.24 g/cm³)", "cell": {"name": "cell 8, site 117", "atoms_with_no_defect": "In24 Ga24 Zn24 O96", "side_Å": 13.34, "film's_density_g/cm³": 5.24}, "charge": "+1", "hydrogen_is": "H on metal", "metals_about_the_vacant_site_in_the_perfect_film": "InZn2", "atoms_within_4_Å_of_the_defect_or_described_below,_by_their_numbers_in_this_cell,_xyz_in_Å": "the vacant site: -0.10 -0.35 0.44; H 167: 0.00 0.00 0.00; Zn 59: -0.73 1.70 0.05; In 4: 1.37 -1.17 -0.49; Zn 62: -1.17 -2.33 1.01; O 89: 0.61 -2.84 0.65; O 123: 0.75 2.44 -0.95; O 134: -2.38 -1.15 1.86; O 102: -2.41 -1.06 -1.37; O 164: 2.69 0.58 -1.20; O 141: -2.72 1.57 -0.26; Zn 67: -3.30 0.34 1.11; O 93: 3.13 -1.18 0.67; O 82: 1.48 -2.01 -2.51; O 86: -1.22 3.13 1.28; In 16: 2.39 2.86 0.20; O 77: -2.28 -3.56 -0.13", "about_this_form": ["The film doesn't go back once this defect is undone, so its changes include a lasting rearrangement."], "atoms": [{"line": "O 1s of atom 134", "is": "the most changed O within 4 Å", "neighbours_(and_how_many_O_each_metal_has)": "Zn at 1.90 Å (3 O), Zn at 1.90 Å (3 O), Zn at 1.95 Å (4 O)", "from_the_defect_Å": 2.81, "in_the_perfect_film": "Zn at 1.87 Å (3 O), Zn at 1.92 Å (4 O), Zn at 1.92 Å (4 O)", "moved_from_there_Å": 0.96, "initial-state_shift_in_r²SCAN_eV": -0.25, "of_which_the_change_from_the_perfect_film_eV": 0.42, "shift_with_the_hole_eV": {"r²SCAN": -0.3, "LAK": -0.32, "HSE06": -0.36}}, {"line": "Zn 2p of atom 59", "is": "the nearest metal to an H on metal", "neighbours": "O at 1.93, 1.95 and 2.03 Å; H at 1.85 Å; nearest metal In at 2.96 Å", "from_the_defect_Å": 1.85, "in_the_perfect_film": "O at 1.89, 1.91, 2.00 and 2.31 Å; nearest metal In at 3.05 Å", "moved_from_there_Å": 0.3, "initial-state_shift_in_r²SCAN_eV": 0.5, "of_which_the_change_from_the_perfect_film_eV": 0.61, "shift_with_the_hole_eV": {"r²SCAN": 0.16, "LAK": 0.12, "HSE06": 0.19}}], "other_atoms_within_4_Å": {"columns": "the atom (and its neighbours), its distance from the defect in Å, its initial-state shift in r²SCAN, and the change in that from the perfect film, in eV", "rows": ["In 4 (4 O and 1 H, was 5 O) 1.86 0.64 0.57", "Zn 62 (3 O) 2.32 0.45 0.25", "O 89 (In2Zn, was In3) 2.59 -0.13 0.25", "O 123 (In2Zn) 2.73 -0.41 0.00", "O 102 (InGaZn) 2.97 -0.17 0.00", "O 164 (InGa2) 3.00 0.16 0.25", "O 141 (InZn3) 3.16 0.16 0.26", "Zn 67 (3 O, was 4 O) 3.34 0.64 0.64", "O 93 (In2Ga) 3.34 0.13 0.28", "O 82 (InGa2) 3.54 0.71 0.24", "O 86 (In2Zn) 3.59 -0.98 -0.14", "In 16 (4 O) 3.73 -0.06 -0.05", "O 77 (InGaZn2, was InGaZn) 3.91 -0.15 0.09"]}, "initial-state_shifts_in_r²SCAN_of_the_cell's_95_O": {"mean_change_from_the_perfect_film_of_the_10_within_4_Å_eV": 0.16, "greatest_eV": {"here": 0.76, "at_the_same_sites_in_the_perfect_film": 0.76}, "number_over_+0.8_eV": {"here": 0, "at_the_same_sites_in_the_perfect_film": 0}}, "rough_addition_to_the_shifts_beside_the_defect_if_it_were_alone,_with_no_background_or_free_carriers,_as_a_point_charge_in_the_film's_calculated_static_permittivity_eV": 0.25, "mean_seconds_for_one_hole_on_16_vCPUs,_with_the_last_two_starting_from_r²SCAN's_orbitals": {"the start in PBEsol": 262, "r²SCAN": 452, "LAK": 552, "HSE06": 2546}, "run_times": ["r²SCAN ground state, with core levels and field gradients, in VASP, 2 runs (168 atoms): 573 to 610 s each on 16 vCPUs (AMD EPYC, Intel Xeon).", "single points with a core hole in r²SCAN, then LAK, then HSE06, in VASP, 2 runs (168 atoms): 2,937 to 4,692 s each on 16 vCPUs (AMD EPYC).", "LAK ground state, with core levels and field gradients, in VASP (168 atoms): 688 s on 16 vCPUs (AMD EPYC).", "HSE06 ground state, with core levels and field gradients, in VASP (168 atoms): 2,057 s on 16 vCPUs (Intel Xeon)."]}